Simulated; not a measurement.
{"material": "amorphous Al₂SiO₅", "defect": "Cu in place of Al", "method": "These results are calculated by density functional theory, in the hybrid HSE06 unless a key names another functional. The film is modelled by 6 periodic cells, with no surface, which were chosen from 8 for a low energy, a wide gap and few dangling bonds. First the learned potential PET-MAD-S 1.6 quenched them from the melt at about 70 K/ps, with springs to keep hot anions from pairing. r²SCAN then aged each by keeping whichever of over 100 local disturbances lowered it, and r²SCAN+rVV10 relaxed it to zero stress. Plain r²SCAN then relaxed its atoms once more. Each site is a random Al atom of a cell. The film only relaxes about the defect, and isn't melted or annealed with it, so an impurity that was there during growth may be bonded otherwise. Our plane-wave PAW DFT code relaxed each charge at fixed volume and spin, first in r²SCAN (500 eV) from distorted starts and from the neighbouring charges' structures, and then in HSE06 (450 eV) from the best of those, at the k-point (¼, ¼, ¼), with Γ too for the band edges. Spin–orbit coupling and zero-point motion are left out. Charged cells have Kumagai and Oba's correction, and vertical levels that of Gake et al., both in our own code, with the film's dielectric constants from perturbation theory in r²SCAN, at Γ in one to three of its cells.", "known_error": "In our tests, mostly on vacancies, H and main-group guests in oxides and nitrides, a site's thermodynamic level in HSE06 moved by 0.05 eV in VASP at the same structures (root mean square), by 0.2 in a cell four times as large, and by 0.2 with 60% more starts, which moved a mean of six sites by 0.1. Most hardly moved, and a few by 1 eV or more. Those starts moved HSE06's vertical levels by 0.4 eV, and formation energies in both HSE06 and r²SCAN by 0.2, apart from two sites in Si₃N₄. Where we compared them, HSE06's gaps of such cells lay from about 1.5 eV under measured ones (SiO₂ and AlN) to about 1 over (Nb₂O₅), so whether a level near an edge is in a real film's gap isn't settled.", "check_against_measurements": "In HSE06, eleven vertical levels in amorphous oxides were 0.9 eV from measured absorption, photoemission and detrapping energies (root mean square), which misses our bar of 0.6, though an absorption also has the attraction that these leave out. The error in a change was 1.2 eV, against 2.1 for predicting none. HSE06's thermodynamic levels in two silicate glasses failed against redox potentials in melts: under 80% of pairs were in order, and changes were worse than predicting none. A melt compensates each charge and these cells don't, and the errors follow the defect's charge, by about 1 eV for each unit.", "warnings": ["Some of these results are doubtful; see the notes after them."], "definitions": "A level is the Fermi level at which two relaxed charges are equal in energy, whatever barrier lies between them. A vertical level keeps the atoms of its first charge, and has no attraction between electron and hole. Each method's edges are its own highest filled and lowest empty levels of the same cell with nothing added. They can be tail states, and they and the film's own traps can lie on the miscoordinated atoms that a fast quench leaves. U is the level at which a charge gains an electron less that at which it loses one. It is given only at sites where every carrier is on or beside the defect, and the spin on the Cu changes in both steps with no bond between anions made or broken, so its mean needn't be the difference of the mean levels. A carrier counts as spread if under about half of it lies in a sphere of 15 atoms' volume. So small a cell can't hold a shallow, hydrogen-like state. A state with no unpaired electron is spin-restricted. Each method has its own state of each charge, which is the lowest that it found, except that one with a spread carrier has to be 0.7 eV lower to count, and one with a carrier trapped elsewhere 0.5 eV. Charges that weren't tried can be lower, as the film itself can trap further carriers. A bond is any contact within 0.45 Å of the covalent radii's sum that no third atom bridges at over 80°. Formation energies have the Fermi level at the method's own valence edge, and exchange atoms with fcc Cu and fcc Al. They leave out what the glass itself gained, where undoing the defect shows a gain. If the Cu held all the change, its formal valence would be the charge plus 3. An atom's spin or share is that in its Voronoi cell.", "charges_tried": ["+1", "0", "−1", "−2"], "site": "3 of 6", "place_angstrom": [6.96, 8.62, 1.97], "bonds_of_the_Al_that_was_there_in_r2scan": "O at 1.69, O at 1.74, O at 1.78, O at 1.83 Å", "the_host_cells_atoms_by_number_of_bonds_in_r2scan": {"Al": {"4": 16, "5": 12}, "O": {"2": 29, "3": 41}, "Si": {"4": 13, "5": 1}}, "structure_before_relaxing_made_from_the_r2scan_host": {"lattice_angstrom": [[10.836, -0.052, -0.068], [-0.042, 11.033, 0.379], [-0.039, 0.373, 11.604]], "positions_angstrom": {"Al1": [4.49, 10.91, 2.69], "Al2": [7.6, 1.71, 7.31], "Al3": [3.92, 1.87, 10.89], "Al4": [9.33, 0.58, 4.63], "Al5": [1.07, 10.72, 7.01], "Al6": [8.08, 1.33, 10.91], "Al7": [3.64, 9.95, 5.71], "Al8": [3.08, 2.95, 3.03], "Al9": [7.51, 7.66, 7.08], "Al10": [2.18, 7.51, 7.16], "Al11": [1.83, 11.22, 3.83], "Al12": [2.19, 4.21, 10.55], "Al13": [5.76, 9.87, 7.3], "Al14": [10.49, 7.97, 8.12], "Al15": [3.35, 7.99, 3.95], "Al16": [9.15, 9.67, 6.65], "Al17": [6.52, 4.99, 7.15], "Al18": [3.69, 4.76, 7.68], "Al19": [0.63, 6.58, 3.05], "Al20": [6.01, 3.89, 3.07], "Al21": [1.27, 1.67, 9.15], "Al22": [0.73, 4.82, 7.98], "Al23": [4.48, 9.98, 11.96], "Al24": [3.67, 1.08, 7.48], "Al25": [9.79, 9.84, 0.86], "Al26": [8.98, 8.54, 3.68], "Al27": [6.01, 0.95, 4.86], "O28": [10.24, 7.44, 3.68], "O29": [5.06, 4.54, 6.18], "O30": [5.78, 8.12, 7.89], "O31": [2.93, 9.26, 12.14], "O32": [4.68, 3.32, 11.36], "O33": [6.28, 11.39, 8.22], "O34": [3.66, 9.77, 3.82], "O35": [6.63, 1.58, 10.04], "O36": [5.32, 7.27, 10.34], "O37": [10.09, 2.98, 1.81], "O38": [1.07, 9.0, 7.48], "O39": [0.77, 4.08, 6.37], "O40": [5.44, 10.29, 5.57], "O41": [0.46, 4.22, 11.29], "O42": [1.55, 10.29, 2.42], "O43": [3.02, 5.22, 11.67], "O44": [6.98, 7.52, 0.69], "O45": [7.69, 6.14, 8.09], "O46": [8.68, 1.22, 3.03], "O47": [7.25, 7.9, 3.64], "O48": [4.18, 0.28, 0.52], "O49": [7.74, 1.16, 5.55], "O50": [2.31, 2.41, 10.42], "O51": [10.23, 0.45, 0.96], "O52": [0.27, 0.42, 9.72], "O53": [9.72, 9.72, 8.47], "O54": [9.01, 9.88, 4.8], "O55": [10.26, 11.16, 6.45], "O56": [3.3, 7.43, 8.5], "O57": [2.97, 8.24, 5.68], "O58": [4.37, 3.88, 2.26], "O59": [5.69, 5.25, 0.71], "O60": [5.45, 10.11, 10.52], "O61": [1.9, 0.93, 7.68], "O62": [3.3, 1.22, 3.03], "O63": [0.28, 3.15, 8.94], "O64": [5.45, 9.47, 1.87], "O65": [0.24, 5.54, 1.71], "O66": [1.48, 5.52, 4.14], "O67": [8.82, 10.72, 10.93], "O68": [1.76, 3.27, 1.99], "O69": [2.75, 5.69, 6.45], "O70": [9.67, 4.9, 9.25], "O71": [4.7, 1.49, 6.03], "O72": [7.65, 5.92, 10.69], "O73": [6.75, 6.55, 5.87], "O74": [0.23, 9.13, 12.43], "O75": [4.26, 1.16, 9.24], "O76": [7.45, 0.59, 0.84], "O77": [3.0, 3.52, 4.79], "O78": [11.04, 1.0, 3.51], "O79": [6.07, 0.63, 3.05], "O80": [3.57, 3.02, 7.27], "O81": [3.94, 10.32, 7.51], "O82": [6.73, 5.32, 3.59], "O83": [9.31, 7.89, 6.76], "O84": [5.51, 2.81, 4.39], "O85": [8.62, 9.25, 2.06], "O86": [2.08, 10.88, 5.56], "O87": [7.45, 9.45, 6.97], "O88": [6.99, 2.94, 2.04], "O89": [8.87, 1.14, 8.38], "O90": [9.55, 7.43, 9.52], "O91": [2.03, 7.73, 2.71], "O92": [0.68, 6.58, 7.8], "O93": [9.08, 2.73, 10.78], "O94": [2.31, 4.74, 8.9], "O95": [7.19, 3.38, 7.35], "O96": [5.13, 5.57, 8.38], "O97": [4.78, 7.05, 3.93], "Si98": [5.76, 0.45, 9.37], "Si99": [4.46, 3.11, 5.73], "Si100": [4.83, 7.16, 8.81], "Si101": [6.31, 6.68, 4.28], "Si102": [10.15, 1.42, 2.19], "Si103": [8.62, 6.16, 9.44], "Si104": [10.14, 3.61, 10.1], "Si105": [9.62, 10.96, 9.47], "Si106": [6.41, 6.71, 11.4], "Si107": [1.71, 8.96, 1.54], "Si108": [1.9, 4.72, 5.42], "Si109": [0.46, 4.01, 1.42], "Si110": [4.44, 4.26, 0.63], "Si111": [7.24, 1.39, 2.17], "Cu112": [6.96, 8.62, 1.97]}}, "gap_in_hse06_ev": 5.9, "gap_in_r2scan_ev": 4.75, "levels": [{"charges": "+1/0", "above_valence_edge_in_hse06_ev": 0.8, "below_conduction_edge_in_hse06_ev": 5.1, "above_valence_edge_in_r2scan_ev": -0.09, "notes_on_hse06": ["Here a carrier lies mainly on the film's atoms beyond the defect's first neighbours at charge +1, in a trap that the film has anyway or that the defect made."]}, {"charges": "0/−1", "above_valence_edge_in_hse06_ev": 1.29, "below_conduction_edge_in_hse06_ev": 4.62, "above_valence_edge_in_r2scan_ev": 0.8, "notes_on_hse06": ["Here the spin changes on the atoms beside the Cu, and hardly on the Cu itself."]}, {"charges": "−1/−2", "above_valence_edge_in_hse06_ev": 4.55, "below_conduction_edge_in_hse06_ev": 1.35, "above_valence_edge_in_r2scan_ev": 3.61}], "vertical_levels": [{"from_charge": "0", "to_charge": "−1", "above_valence_edge_in_hse06_ev": 3.34, "below_conduction_edge_in_hse06_ev": 2.56}, {"from_charge": "−1", "to_charge": "−2", "above_valence_edge_in_hse06_ev": 5.78, "below_conduction_edge_in_hse06_ev": 0.13}, {"from_charge": "−2", "to_charge": "−1", "above_valence_edge_in_hse06_ev": 3.19, "below_conduction_edge_in_hse06_ev": 2.71}], "states_in_hse06": [{"charge": "+1", "unpaired_electrons": 1, "carriers": "some trapped elsewhere in the film", "lowest_of_the_charges_tried_at_fermi_levels": "below 0.80 eV", "formation_energy_in_r2scan_ev": 7.86, "correction_included_in_hse06_ev": 0.32, "bonds_of_the_added_Cu": "O at 1.84, O at 1.88, O at 2.00, O at 2.06 Å", "atoms_with_most_spin": [{"atom": "Cu112", "spin": 0.74}, {"atom": "O81", "spin": 0.52, "from_the_added_atom_angstrom": 6.5, "bonds": "Al at 1.92, Al at 1.96, Al at 1.97 Å"}, {"atom": "O40", "spin": 0.48, "from_the_added_atom_angstrom": 4.5, "bonds": "Al at 1.81, Al at 1.84, Al at 1.90 Å"}, {"atom": "O48", "spin": -0.46, "from_the_added_atom_angstrom": 3.7, "bonds": "Al at 1.72, Al at 1.80 Å"}], "other_minima": [{"uncorrected_energy_over_this_in_hse06_ev": 0.01, "unpaired_electrons": 3}, {"uncorrected_energy_over_this_in_hse06_ev": 0.41, "unpaired_electrons": 3}, {"uncorrected_energy_over_this_in_hse06_ev": 0.41, "unpaired_electrons": 1}, {"uncorrected_energy_over_this_in_hse06_ev": 0.8, "unpaired_electrons": 3}, {"uncorrected_energy_over_this_in_hse06_ev": 0.83, "unpaired_electrons": 1}], "unpaired_electrons_tried_in_either_method": [1, 3], "starts": {"HSE06": 8, "r²SCAN": 23}, "largest_force_ev_per_angstrom": 0.029, "relaxed_positions_of_atoms_that_moved_over_0.15_angstrom": {"Al1": [4.03, 10.91, 2.59], "Al3": [3.77, 1.93, 10.77], "Al7": [3.56, 9.85, 5.61], "Al11": [1.7, 11.29, 3.84], "Al13": [5.86, 9.84, 7.41], "Al15": [3.45, 7.86, 3.96], "Al21": [1.09, 1.79, 9.01], "Al22": [0.9, 4.8, 7.89], "Al23": [4.66, 9.22, 11.66], "Al24": [3.62, 1.23, 7.45], "O31": [2.98, 9.13, 12.0], "O32": [4.2, 3.6, 11.05], "O34": [3.9, 9.61, 3.85], "O35": [6.6, 1.53, 10.18], "O36": [4.96, 7.46, 10.43], "O40": [5.33, 10.37, 5.77], "O42": [2.08, 10.37, 2.35], "O43": [2.86, 5.44, 11.79], "O44": [6.02, 7.86, 0.87], "O45": [7.7, 6.19, 8.25], "O47": [7.29, 7.86, 3.92], "O48": [4.15, 0.79, 0.67], "O50": [2.15, 2.4, 10.28], "O51": [10.32, 0.35, 1.09], "O52": [0.25, 0.41, 9.54], "O59": [5.67, 5.23, 0.54], "O60": [5.4, 10.07, 10.32], "O62": [3.22, 1.24, 3.19], "O63": [0.1, 3.4, 8.91], "O64": [5.1, 9.99, 1.44], "O66": [1.58, 5.65, 4.16], "O70": [9.03, 4.81, 10.0], "O72": [7.56, 6.8, 10.83], "O73": [6.78, 6.38, 5.97], "O74": [0.39, 9.22, 12.52], "O76": [7.51, 0.41, 0.92], "O85": [8.68, 9.08, 1.94], "O88": [6.9, 2.83, 1.92], "O90": [9.78, 7.27, 9.56], "O93": [9.33, 2.42, 10.84], "O97": [4.82, 6.85, 4.05], "Si103": [8.55, 6.3, 9.66], "Si104": [10.07, 3.65, 10.25], "Si106": [6.13, 6.98, 11.49], "Si107": [1.89, 8.94, 1.51], "Si110": [4.29, 4.4, 0.59], "Cu112": [6.9, 9.48, 1.64]}}, {"charge": "0", "unpaired_electrons": 2, "carriers": "on or beside the defect", "lowest_of_the_charges_tried_at_fermi_levels": "above 0.80 eV and below 1.29 eV", "formation_energy_in_r2scan_ev": 7.77, "bonds_of_the_added_Cu": "O at 1.84, O at 1.88, O at 2.03, O at 2.05 Å", "atoms_with_most_spin": [{"atom": "Cu112", "spin": 0.78}, {"atom": "O64", "spin": 0.56, "from_the_added_atom_angstrom": 1.9, "bonds": "Al at 1.81, Al at 1.85, Cu at 1.88 Å"}, {"atom": "O48", "spin": 0.45, "from_the_added_atom_angstrom": 3.6, "bonds": "Al at 1.72, Al at 1.80 Å"}], "other_minima": [{"uncorrected_energy_over_this_in_hse06_ev": 0.19, "unpaired_electrons": 2}, {"uncorrected_energy_over_this_in_hse06_ev": 0.64, "unpaired_electrons": 0}], "unpaired_electrons_tried_in_either_method": [0, 2], "starts": {"HSE06": 3, "r²SCAN": 28}, "largest_force_ev_per_angstrom": 0.027, "relaxed_positions_of_atoms_that_moved_over_0.15_angstrom": {"Al1": [4.15, 10.98, 2.63], "Al3": [3.78, 1.93, 10.79], "Al21": [1.11, 1.8, 9.02], "Al22": [0.93, 4.81, 7.88], "Al23": [4.69, 9.23, 11.65], "O28": [10.33, 7.59, 3.66], "O31": [3.01, 9.14, 11.98], "O32": [4.21, 3.61, 11.05], "O34": [3.84, 9.7, 3.87], "O36": [5.0, 7.47, 10.39], "O42": [2.06, 10.4, 2.3], "O43": [2.88, 5.47, 11.77], "O44": [6.05, 7.87, 0.85], "O45": [7.68, 6.21, 8.26], "O47": [7.31, 7.86, 3.9], "O48": [4.24, 0.81, 0.68], "O50": [2.15, 2.41, 10.32], "O51": [10.33, 0.36, 1.07], "O59": [5.69, 5.23, 0.5], "O60": [5.47, 10.11, 10.36], "O62": [3.24, 1.27, 3.17], "O63": [0.11, 3.42, 8.91], "O64": [5.11, 9.95, 1.48], "O66": [1.57, 5.65, 4.16], "O70": [9.03, 4.81, 9.98], "O72": [7.6, 6.81, 10.84], "O73": [6.78, 6.42, 5.98], "O74": [0.41, 9.21, 12.5], "O76": [7.52, 0.44, 0.89], "O85": [8.7, 9.11, 1.95], "O90": [9.81, 7.25, 9.53], "O93": [9.34, 2.44, 10.84], "O97": [4.83, 6.92, 4.03], "Si103": [8.57, 6.31, 9.64], "Si104": [10.08, 3.67, 10.24], "Si106": [6.16, 6.99, 11.46], "Si107": [1.92, 8.97, 1.5], "Si110": [4.31, 4.41, 0.58], "Cu112": [6.94, 9.52, 1.61]}}, {"charge": "−1", "unpaired_electrons": 1, "carriers": "on or beside the defect", "lowest_of_the_charges_tried_at_fermi_levels": "above 1.29 eV and below 4.55 eV", "formation_energy_in_r2scan_ev": 8.57, "correction_included_in_hse06_ev": 0.17, "bonds_of_the_added_Cu": "O at 1.82, O at 1.85, O at 2.04, O at 2.15 Å", "atoms_with_most_spin": [{"atom": "Cu112", "spin": 0.79}], "unpaired_electrons_tried_in_either_method": [1], "starts": {"HSE06": 2, "r²SCAN": 23}, "largest_force_ev_per_angstrom": 0.012, "relaxed_positions_of_atoms_that_moved_over_0.15_angstrom": {"Al1": [4.37, 11.06, 2.64], "Al3": [3.7, 1.88, 10.86], "Al21": [1.08, 1.79, 9.03], "Al22": [0.92, 4.79, 7.83], "Al23": [4.76, 9.5, 12.01], "O28": [10.39, 7.45, 3.78], "O32": [4.16, 3.57, 11.05], "O34": [3.56, 9.89, 3.89], "O36": [5.0, 7.34, 10.27], "O39": [0.85, 4.01, 6.26], "O43": [2.88, 5.47, 11.73], "O44": [6.05, 7.82, 0.75], "O47": [7.36, 7.89, 3.85], "O48": [4.14, 0.66, 0.64], "O50": [2.1, 2.4, 10.32], "O52": [0.25, 0.4, 9.54], "O53": [9.65, 9.58, 8.5], "O56": [3.21, 7.43, 8.37], "O59": [5.68, 5.2, 0.46], "O63": [0.1, 3.41, 8.87], "O64": [5.24, 9.67, 2.01], "O70": [8.97, 4.75, 9.92], "O72": [7.58, 6.76, 10.79], "O74": [0.38, 9.11, 12.36], "O85": [8.81, 9.02, 2.03], "O90": [9.81, 7.17, 9.49], "O92": [0.67, 6.51, 7.63], "O93": [9.38, 2.39, 10.78], "Si100": [4.72, 7.18, 8.7], "Si103": [8.54, 6.26, 9.6], "Si106": [6.11, 6.96, 11.37], "Si110": [4.29, 4.41, 0.55], "Cu112": [6.96, 9.06, 2.09]}}, {"charge": "−2", "unpaired_electrons": 0, "carriers": "on or beside the defect", "lowest_of_the_charges_tried_at_fermi_levels": "above 4.55 eV", "formation_energy_in_r2scan_ev": 12.17, "correction_included_in_hse06_ev": 0.94, "bonds_of_the_added_Cu": "O at 1.86, O at 1.86, O at 2.39 Å", "unpaired_electrons_tried_in_either_method": [0, 2], "starts": {"HSE06": 1, "r²SCAN": 21}, "largest_force_ev_per_angstrom": 0.015, "relaxed_positions_of_atoms_that_moved_over_0.15_angstrom": {"Al1": [4.38, 11.08, 2.62], "Al3": [3.66, 1.85, 10.84], "Al10": [2.11, 7.51, 7.02], "Al15": [3.47, 8.1, 3.9], "Al21": [1.04, 1.8, 9.0], "Al22": [0.92, 4.8, 7.8], "Al23": [4.79, 9.41, 12.06], "O28": [10.45, 7.5, 3.78], "O31": [3.05, 9.32, 12.04], "O32": [4.13, 3.55, 10.96], "O34": [3.57, 9.91, 3.89], "O36": [5.03, 7.33, 10.22], "O39": [0.83, 4.02, 6.23], "O43": [2.91, 5.46, 11.7], "O44": [5.8, 7.61, 0.87], "O45": [7.65, 6.2, 8.26], "O47": [7.49, 7.79, 4.09], "O48": [4.09, 0.8, 0.69], "O50": [2.06, 2.4, 10.29], "O52": [0.25, 0.38, 9.5], "O53": [9.63, 9.56, 8.5], "O56": [3.2, 7.41, 8.36], "O58": [4.43, 3.86, 2.08], "O59": [5.75, 5.05, 0.29], "O63": [0.08, 3.46, 8.84], "O64": [5.23, 9.72, 1.98], "O66": [1.59, 5.52, 4.04], "O70": [8.95, 4.79, 10.02], "O72": [7.59, 6.87, 10.83], "O73": [6.75, 6.35, 5.99], "O74": [0.4, 9.14, 12.33], "O85": [8.89, 9.07, 2.07], "O90": [9.84, 7.15, 9.51], "O91": [2.17, 7.77, 2.63], "O92": [0.67, 6.52, 7.62], "O93": [9.42, 2.39, 10.72], "O97": [4.88, 7.15, 4.08], "Si100": [4.72, 7.16, 8.67], "Si103": [8.53, 6.3, 9.66], "Si106": [6.08, 6.92, 11.37], "Si107": [1.86, 9.0, 1.45], "Si110": [4.33, 4.36, 0.48], "Cu112": [7.03, 9.27, 2.07]}}], "notes_on_the_results": {"warnings": ["HSE06 often shares a hole between two O in silica, as at five of our six sites of Al there, where spin resonance finds it on one."]}}